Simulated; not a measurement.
{"formula": "PtTiO4", "space_group": "I4_1md", "property": "lattice thermal conductivity", "of": {"temperature_K": 300}, "method": {"name": "the phonons' Boltzmann equation with three-phonon, four-phonon and isotope scattering, and wave-like tunnelling between branches, on forces from r²SCAN", "program": "The DFT code, phono3py 4.13 and FourPhonon 1.3, with our own scripts for the force constants", "known_error": "In our test of r²SCAN near 300 K on 44 crystals that are bonded in three dimensions, it lay typically 13% above single crystals' measured values and 50% above polycrystals', and one in ten was off by a factor of 2."}, "notes": ["The conductivity is a mean over directions, for the perfect lattice as it is at 0 K, whether or not that survives to this temperature.", "The force constants were fitted to the forces in 118 randomly displaced supercells, with Born charges found by perturbation theory with r²SCAN.", "The strongest bonds set the cubic forces' share, which says little of a loosely held atom.", "The carriers' medians are weighted by the heat that each mode carries, and that of the free path needn't be the product of the other two. These medians follow whichever modes still carry the heat, so more scattering can raise them.", "Branches are counted from the lowest at each wavevector.", "The phonons' mesh has 686 wavevectors, and a listed mode's share of the heat is that of all its equivalent wavevectors together. The modes nearest Γ also stand for the longer waves that the mesh misses, so their shares, and those of the lowest frequencies, depend on the mesh.", "Tunnelling between branches is in the conductivity, and is left out of the shares of the heat and of the medians.", "The crystal is taken as perfectly ordered, and any mixing of its elements on one kind of site, as in a solid solution, would usually lower the conductivity, and greatly if their masses differ widely.", "An element's sites are numbered in the order in which the structure lists them.", "Wavevectors q are in the reciprocal axes of the conventional cell.", "The values leave out spin–orbit coupling."], "caution": "The crystal's structure or ground state is in some doubt; see the notes after the results.", "values": {"conductivity_W_per_m_K": 14, "conductivity_by_axis_W_per_m_K": {"a": 14, "b": 14, "c": 16}, "isotopically_pure_conductivity_W_per_m_K": 14, "conductivity_in_100_nm_grains_W_per_m_K": 8.6, "conductivity_by_axis_within_one_100_nm_grain_W_per_m_K": {"a": 8.4, "b": 8.4, "c": 8.9}, "frequency_below_which_heat_is_carried_in_100_nm_grains_cm-1": {"50%": 98, "90%": 212}, "percent_of_heat_by_the_lowest_three_branches_in_100_nm_grains": 67, "lattice_thermal_diffusivity_mm2_per_s": 5.1, "isochoric_heat_capacity_MJ_per_m3_K": 2.81, "heat_carriers": {"median_free_path_nm": 57, "median_speed_km_per_s": 3.4, "median_lifetime_ps": 15, "percent_of_heat_capacity_that_carries_half_the_heat": 1.2}, "frequency_below_which_heat_is_carried_cm-1": {"50%": 77, "90%": 181}, "percent_of_heat_by_frequency_cm-1": {"0 to 25": 2, "25 to 50": 21, "50 to 75": 23, "75 to 100": 22, "100 to 125": 11, "125 to 150": 4, "150 to 175": 5, "175 to 200": 4, "200 to 225": 2, "225 to 250": 1, "over 250": 4}, "percent_of_heat_by_branch": {"1": 37, "2": 23, "3": 19, "4": 2, "5": 3, "6": 3, "7 to 36": 12}, "modes_that_carry_the_most_heat": [{"branch": 2, "at": "q = (1/7, 0, 0)", "equivalent_wavevectors": 4, "frequency_cm-1": 27, "speed_km_per_s": 3.6, "lifetime_ps": 150, "percent_of_heat": 5.0}, {"branch": 1, "at": "q = (1/7, 0, 1/7)", "equivalent_wavevectors": 8, "frequency_cm-1": 32, "speed_km_per_s": 3.5, "lifetime_ps": 73, "percent_of_heat": 4.0}, {"branch": 3, "at": "q = (1/7, 0, 1/7)", "equivalent_wavevectors": 8, "frequency_cm-1": 77, "speed_km_per_s": 6.8, "lifetime_ps": 18, "percent_of_heat": 3.6}, {"branch": 3, "at": "q = (0, 0, 1/7)", "equivalent_wavevectors": 2, "frequency_cm-1": 58, "speed_km_per_s": 7.2, "lifetime_ps": 43, "percent_of_heat": 3.0}, {"branch": 3, "at": "q = (1/7, 1/7, 1/7)", "equivalent_wavevectors": 8, "frequency_cm-1": 86, "speed_km_per_s": 6.3, "lifetime_ps": 19, "percent_of_heat": 2.9}, {"branch": 1, "at": "q = (1/7, 1/7, 0)", "equivalent_wavevectors": 4, "frequency_cm-1": 38, "speed_km_per_s": 3.6, "lifetime_ps": 84, "percent_of_heat": 2.3}, {"branch": 1, "at": "q = (1/7, 0, 0)", "equivalent_wavevectors": 4, "frequency_cm-1": 13, "speed_km_per_s": 2.0, "lifetime_ps": 210, "percent_of_heat": 2.1}, {"branch": 3, "at": "q = (1/7, 0, 0)", "equivalent_wavevectors": 4, "frequency_cm-1": 55, "speed_km_per_s": 7.3, "lifetime_ps": 15, "percent_of_heat": 2.0}], "heat_capacity_weighted_anharmonic_linewidth_percent_of_frequency": 1.5, "cubic_forces_at_classical_thermal_displacements_percent_of_harmonic": 13, "four_phonon_percent_of_heat_carrying_phonons_scattering": 6, "tunnelling_percent_of_conductivity": 4}, "structure": {"cell": {"a": 6.497, "c": 6.086}, "sites": [["Pt", "4a", 0, 0, 0], ["Ti", "4a", 0, 0, 0.4932], ["O", "8b", 0, 0.3052, 0.5048], ["O", "8b", 0, 0.3063, 0.9893]], "relaxed_in": "r²SCAN", "starting_structure": "a calculated one from the Alexandria database"}, "ground_state": {"method": "r²SCAN", "program": "dft", "energy_above_hull_meV_per_atom": 18, "magnetic_order": "none"}, "notes_on_the_results": {"notes": ["The conductivity would be 7% higher without four-phonon scattering, and 1% higher in the relaxation-time approximation.", "Our own correction for the longest sound waves, which phono3py's mesh samples poorly, gives 13% of the conductivity.", "The grains' walls are taken to scatter every phonon. The conductivity in grains includes 0.53 W/(m K) of tunnelling, which was calculated again with the walls' scattering added to the modes' widths. The values by axis within one grain include tunnelling.", "Tunnelling isn't calculated again for the mean values without four-phonon scattering and with one isotope of each element, but is held at 0.53 W/(m K).", "By the fitted force constants, the lowest optical mode at Γ is 106 cm⁻¹, moving the atoms mostly perpendicular to c, with 100% of its kinetic energy on O (57% on O1 and 43% on O2); and the lowest mode of the waves that double the cell, at the zone-boundary point q = (0, 0, 1), is 92 cm⁻¹, moving the atoms mostly perpendicular to c, with 50% of its kinetic energy on Pt, 39% on Ti and 10% on O. A mode can be low because its atoms are heavy, so these shares needn't show which atom is held most loosely.", "A separate calculation of its harmonic spectrum, by frozen waves, found no imaginary mode at its own wavevectors.", "The remaining notes are on the crystal's structure and ground state.", "In our tests on compounds of Rh, Ir, Pd, Pt or Au with oxygen or a halogen, so narrow a gap in r²SCAN was typically 45 to 65% narrower than HSE06's, which may itself be too wide."]}, "run_times": {"this_property": ["Drawing of randomly displaced supercells: 2 s on 4 vCPUs (AMD EPYC).", "r²SCAN single point, 86 runs: from 7 s (60 atoms, 2×2×2 k-mesh) to 35 s (60 atoms, 36 k-points) on 16 vCPUs, summing to 17 min.", "r²SCAN single point, 36 runs: from 16 s (36 atoms, 12 k-points) to 28 s (36 atoms, 18 k-points) on 4 vCPUs (AMD EPYC), summing to 12 min.", "r²SCAN DFPT permittivity and Born charges with their ground state (12 atoms, 192 k-points, further k-points of its own for the field's response): 17 s on 16 vCPUs (AMD EPYC).", "phono3py and FourPhonon, phonon Boltzmann transport with three-phonon scattering and randomly sampled four-phonon processes, after a fit of force constants to given forces (12 atoms, 686 three-phonon q-points): 8.1 min on 16 vCPUs (AMD EPYC).", "Together these used 7.6 vCPU-hours."]}}